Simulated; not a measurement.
{"series": "A molecule parts over two of the surface's atoms (the proton's relay: none; the surface: bare bixbyite Y₂O₃(111); the atoms to which its halves are drawn: Y and O)", "what_changes": "the etchant", "about": "These values are gathered from the members' own records, and the series may have further members that aren't given here. A pair of members is compared in the methods that have both. The methods disagree on it if two put it in opposite orders, each by more than any stated margin, and it's otherwise too close to tell if one is within that margin. Signs are counted likewise. A percentage is null where the mean size is within the margin. Agreement between methods doesn't show that they're right.", "quantities": [{"quantity": "the largest rise on the whole way from the reactants to the products, any desorption included, in eV", "methods_and_checks": ["Plane-wave PAW DFT on slabs in VASP 6.6.1, with no zero-point terms. A learned potential proposed the structures, r²SCAN+rVV10 converged them, and any other method is a single point on those. This sort of step hasn't been checked against measurements. Where 17 saddles from the same search were set against experiments, mostly for small molecules on silicon and metals, r²SCAN+rVV10's energy from the gas was off by 0.38 eV on average (70% of their mean size), and too low in 16. These checks, and any counts of repeated searches, are from calculations in our DFT code, another code. The quickest 26 of 28 steps that were searched afresh in both codes had the same sort of outcome, though in one a search found only a part of the path. Their r²SCAN+rVV10 barriers and other energies differed by a mean 0.018 eV (under 2%), and by at most 0.05 eV but for two reaction energies (0.13 and 0.28 eV), whose searches probably found different products. The other 2 weren't compared. RPBE has no dispersion term, so can put a state that dispersion binds, as it does a large adsorbed molecule, far too high. The methods' agreement is therefore also counted without it."], "members": [{"member": "HBr", "note": "No saddle was found.", "r²SCAN+rVV10": 0.0}, {"member": "HCl", "note": "No saddle was found.", "r²SCAN+rVV10": 0.0}]}, {"quantity": "the reaction energy, in eV", "methods_and_checks": ["Plane-wave PAW DFT on slabs in VASP 6.6.1, with no zero-point terms. A learned potential proposed the structures, r²SCAN+rVV10 converged them, and any other method is a single point on those. This sort of step hasn't been checked against measurements. Where 17 saddles from the same search were set against experiments, mostly for small molecules on silicon and metals, r²SCAN+rVV10's energy from the gas was off by 0.38 eV on average (70% of their mean size), and too low in 16. These checks, and any counts of repeated searches, are from calculations in our DFT code, another code. The quickest 26 of 28 steps that were searched afresh in both codes had the same sort of outcome, though in one a search found only a part of the path. Their r²SCAN+rVV10 barriers and other energies differed by a mean 0.018 eV (under 2%), and by at most 0.05 eV but for two reaction energies (0.13 and 0.28 eV), whose searches probably found different products. The other 2 weren't compared. RPBE has no dispersion term, so can put a state that dispersion binds, as it does a large adsorbed molecule, far too high. The methods' agreement is therefore also counted without it."], "members": [{"member": "HBr", "note": "Its path ends as Br (on 3 Y) + H (on 1 O).", "r²SCAN+rVV10": -3.65, "HSE06-D3(BJ)": -3.76, "rev-vdW-DF2": -3.34, "RPBE": -2.78}, {"member": "HCl", "note": "Its path ends as Cl (on 3 Y) + H (on 1 O).", "r²SCAN+rVV10": -3.51, "HSE06-D3(BJ)": -3.54, "rev-vdW-DF2": -3.22, "RPBE": -2.68}], "agreement": {"margin": 0.03, "all methods but RPBE": {"on_each_member's_sign": {"agree": 2, "disagree": 0}, "on_each_pair's_order": {"agree": 1, "disagree": 0}}, "all methods": {"on_each_member's_sign": {"agree": 2, "disagree": 0}, "on_each_pair's_order": {"agree": 1, "disagree": 0}}, "HSE06-D3(BJ) against r²SCAN+rVV10": {"on_each_member's_sign": {"agree": 2, "disagree": 0}, "on_each_pair's_order": {"agree": 1, "disagree": 0}, "mean_difference": -0.07, "mean_absolute_difference_as_percent_of_the_mean_size": 2.0, "mean_absolute_difference_in_changes_between_members_as_percent_of_their_mean_size": 57.1}, "rev-vdW-DF2 against r²SCAN+rVV10": {"on_each_member's_sign": {"agree": 2, "disagree": 0}, "on_each_pair's_order": {"agree": 1, "disagree": 0}, "mean_difference": 0.3, "mean_absolute_difference_as_percent_of_the_mean_size": 8.4, "mean_absolute_difference_in_changes_between_members_as_percent_of_their_mean_size": 14.3}, "RPBE against r²SCAN+rVV10": {"on_each_member's_sign": {"agree": 2, "disagree": 0}, "on_each_pair's_order": {"agree": 1, "disagree": 0}, "mean_difference": 0.85, "mean_absolute_difference_as_percent_of_the_mean_size": 23.7, "mean_absolute_difference_in_changes_between_members_as_percent_of_their_mean_size": 28.6}}}]}